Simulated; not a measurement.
{"material": "amorphous Ni₅₆Si₂₂W₂₂", "family": "amorphous metals", "design": {"base": "Ni", "second": "Si", "second_percent": 22, "third": "W", "third_percent": 22, "fourth": null, "fourth_percent": 0}, "nominal_atomic_percent": {"Ni": 56.0, "Si": 22.0, "W": 22.0}, "method": "One cell of this glass, which learned potentials quenched from the melt and DFT then relaxed. One cell's values scatter about the glass's. So fast a quench leaves more disorder than a real glass has, and the composition may really crystallise or unmix. VASP then calculated the cells in r²SCAN at one k-point, without spin. A cell counts as relaxed if no force is over 0.15 eV/Å. For the moduli, our DFT code relaxed the atoms of this cell further, to a tolerance of 0.01 eV/Å, in r²SCAN at one k-point, at VASP's volume and with spin treated as in VASP. No atom moved by more than 0.03 Å. Our DFT code then relaxed the atoms again under each of six strains, at ±1%. A cell gives no moduli if an atom then moves by over 0.15 Å. One k-point is coarse for a metal, so a finer mesh could move the moduli either way. The moduli are Voigt's averages, an upper bound. Neighbours are counted within the mean of their solid-angle shells, and their means are over the atoms. The mean bond length averages each kind of bond's median. The formation energy is from the elements' crystals and molecules, whose runs had their own cutoff and k-meshes, with no correction.", "check_against_measurements": {"summary": "Against measurements on amorphous metals, this method's mean error, and its root-mean-square error in a change, were: density 3% high and 9% (31 cases); Young's modulus 9% low and 17% (58 cases, and 2 with no value). Over amorphous materials of all sorts, they were 1% high and 2% for 50 bond lengths, and 1% high and 13% for 53 coordination numbers. No formation energy or thermal conductivity was compared. Magnetisations were compared almost only for alloys rich in Fe, Co and Ni. The spins start parallel, so a dilute alloy can keep a moment here and really be no ferromagnet, as Co₄₅Y₅₅ did, with 0.12 T. Moduli for which DFT relaxed the atoms under strain, as here, weren't compared with measurements. In those that were, a learned potential proposed how the atoms shift, which relaxes them less fully, and so gives stiffer values. So this record's method is probably further below measured moduli, on average, than that comparison shows.", "properties": {"density": {"bar": "missed, with an error in a change of 9%, against a bar of 5.5% and 80% for predicting no change", "least_change_taken_as_resolved": "10%"}, "Young's modulus": {"bar": "unchecked", "least_change_taken_as_resolved": "22%"}}}, "atoms_in_the_cell": {"Ni": 56, "Si": 22, "W": 22}, "density_g_per_cm3": 10.946, "youngs_modulus_gpa": 158.152, "mean_coordination": 12.2, "mean_bond_length_angstrom": 2.565, "formation_energy_ev_per_atom": -0.151, "bulk_modulus_gpa": 228.884, "shear_modulus_gpa": 57.101, "failures": [], "structure_from_the_learned_potential": {"cubic_cell_side_angstrom": 10.643, "positions_angstrom": {"Ni": [[5.852, 7.116, 4.359], [2.317, 8.985, 4.428], [5.2, 0.115, 1.131], [7.27, 3.306, 6.951], [9.717, 6.964, 9.835], [9.673, 6.133, 4.041], [2.912, 0.495, 2.415], [3.705, 3.507, 3.742], [0.415, 10.278, 5.675], [8.39, 2.458, 0.152], [3.096, 5.433, 9.467], [4.208, 6.784, 0.404], [2.789, 5.08, 1.996], [3.049, 3.821, 5.953], [1.484, 1.841, 9.24], [9.122, 7.019, 7.499], [0.946, 2.542, 6.683], [2.217, 8.736, 6.912], [6.895, 0.632, 6.13], [1.306, 8.877, 2.033], [9.368, 8.307, 5.627], [6.907, 1.727, 1.904], [6.082, 9.652, 4.302], [7.613, 2.508, 4.489], [4.383, 0.015, 6.179], [0.832, 6.966, 5.659], [9.887, 6.994, 1.706], [10.443, 0.636, 7.845], [4.947, 1.174, 3.748], [0.854, 0.39, 0.944], [7.98, 10.631, 0.217], [9.786, 3.031, 8.499], [0.711, 0.121, 3.37], [5.094, 6.612, 6.552], [9.269, 9.354, 9.064], [5.726, 1.653, 7.945], [2.428, 3.541, 0.175], [4.372, 2.464, 9.723], [4.773, 8.703, 7.73], [4.39, 2.719, 1.548], [3.424, 1.975, 7.449], [8.937, 4.837, 0.21], [2.939, 7.808, 9.08], [3.345, 7.526, 2.508], [1.252, 6.687, 3.173], [6.711, 9.996, 8.454], [0.073, 2.937, 0.469], [8.002, 8.256, 0.528], [9.535, 9.483, 2.159], [0.414, 5.064, 7.236], [8.104, 1.272, 8.571], [6.644, 6.143, 10.344], [6.958, 5.79, 7.724], [7.467, 5.121, 3.708], [5.599, 8.667, 10.117], [6.841, 4.127, 1.265]], "Si": [[9.971, 0.949, 10.001], [4.154, 9.568, 3.213], [7.496, 7.833, 8.942], [0.056, 8.512, 3.933], [8.927, 1.812, 6.498], [10.416, 8.81, 0.299], [4.757, 4.516, 0.069], [1.988, 0.354, 7.165], [0.683, 7.428, 8.207], [2.897, 1.258, 0.334], [7.26, 10.207, 2.344], [2.237, 3.765, 8.162], [5.927, 3.22, 3.211], [0.507, 5.012, 1.719], [6.284, 1.23, 10.137], [7.744, 6.209, 1.706], [5.019, 2.248, 5.77], [8.803, 10.038, 6.988], [4.984, 6.672, 8.828], [8.9, 5.049, 8.504], [7.825, 6.419, 5.585], [4.204, 8.411, 5.53]], "W": [[6.868, 3.637, 9.377], [5.643, 4.647, 5.32], [9.277, 4.282, 5.715], [4.832, 4.2, 7.807], [1.634, 6.937, 0.394], [1.45, 9.767, 9.349], [8.014, 8.029, 3.458], [3.354, 6.037, 4.551], [0.595, 4.936, 9.709], [9.403, 1.283, 2.159], [5.158, 5.57, 2.479], [2.763, 6.166, 7.104], [4.023, 10.59, 9.015], [8.729, 10.571, 4.472], [6.836, 8.601, 6.371], [9.203, 3.777, 2.616], [2.45, 1.434, 4.798], [1.561, 2.618, 2.484], [1.142, 4.415, 4.425], [3.277, 9.269, 0.587], [10.362, 2.146, 4.489], [5.818, 8.125, 1.907]]}}, "structure_relaxed_by_dft": {"cubic_cell_side_angstrom": 10.644, "positions_angstrom": {"Ni": [[5.824, 7.148, 4.37], [2.306, 8.759, 4.383], [5.177, 0.151, 1.116], [7.234, 3.312, 6.891], [9.709, 6.987, 9.794], [9.679, 6.144, 4.037], [2.833, 0.447, 2.446], [3.64, 3.553, 3.738], [0.444, 10.16, 5.696], [8.396, 2.427, 0.173], [3.115, 5.435, 9.492], [4.219, 6.796, 0.384], [2.812, 5.112, 1.835], [3.079, 3.846, 5.982], [1.51, 1.78, 9.251], [9.133, 6.984, 7.456], [0.967, 2.575, 6.727], [2.207, 8.753, 6.919], [6.919, 0.654, 6.093], [1.296, 8.905, 1.995], [9.324, 8.295, 5.607], [6.909, 1.731, 1.942], [6.061, 9.685, 4.275], [7.696, 2.522, 4.467], [4.456, 0.045, 6.214], [0.795, 6.986, 5.689], [9.856, 6.981, 1.705], [10.461, 0.647, 7.796], [4.878, 1.18, 3.731], [0.84, 0.419, 0.936], [8.055, 10.603, 0.213], [9.775, 3.059, 8.496], [0.68, 0.086, 3.405], [5.1, 6.654, 6.551], [9.274, 9.36, 9.019], [5.771, 1.656, 7.964], [2.432, 3.488, 0.114], [4.454, 2.428, 9.785], [4.726, 8.716, 7.731], [4.337, 2.713, 1.627], [3.454, 1.994, 7.48], [8.968, 4.847, 0.236], [2.942, 7.805, 9.076], [3.309, 7.515, 2.447], [1.235, 6.676, 3.133], [6.744, 9.97, 8.422], [0.054, 2.93, 0.487], [7.976, 8.223, 0.537], [9.516, 9.497, 2.154], [0.433, 5.076, 7.255], [8.132, 1.251, 8.584], [6.628, 6.082, 10.296], [6.946, 5.768, 7.705], [7.445, 5.114, 3.738], [5.641, 8.675, 10.093], [6.847, 4.105, 1.279]], "Si": [[9.996, 0.98, 9.956], [4.113, 9.554, 3.219], [7.537, 7.806, 8.948], [0.015, 8.485, 3.894], [8.917, 1.86, 6.498], [10.347, 8.818, 0.3], [4.762, 4.474, 0.135], [2.01, 0.364, 7.187], [0.674, 7.452, 8.182], [2.933, 1.252, 0.377], [7.261, 10.202, 2.319], [2.265, 3.765, 8.193], [5.919, 3.224, 3.253], [0.516, 4.996, 1.732], [6.343, 1.199, 10.161], [7.696, 6.194, 1.687], [5.035, 2.266, 5.792], [8.826, 10.054, 6.944], [4.984, 6.727, 8.814], [8.897, 5.074, 8.542], [7.789, 6.418, 5.595], [4.213, 8.465, 5.544]], "W": [[6.924, 3.6, 9.354], [5.572, 4.683, 5.334], [9.342, 4.29, 5.663], [4.876, 4.228, 7.884], [1.594, 6.956, 0.37], [1.427, 9.755, 9.385], [7.986, 8.01, 3.466], [3.348, 6.111, 4.558], [0.607, 4.938, 9.727], [9.415, 1.341, 2.203], [5.163, 5.616, 2.485], [2.739, 6.185, 7.09], [4.026, 10.582, 9.042], [8.728, 10.564, 4.435], [6.819, 8.654, 6.358], [9.211, 3.813, 2.656], [2.441, 1.4, 4.833], [1.555, 2.655, 2.5], [1.174, 4.444, 4.496], [3.295, 9.256, 0.545], [10.454, 2.106, 4.549], [5.783, 8.133, 1.917]]}}, "run_times": ["tight r²SCAN relaxation in our DFT code, 6 runs (100 atoms): 40 to 108 s each on 16 vCPUs (AMD EPYC, Intel Xeon).", "r²SCAN relaxations in our DFT code at a strain of each sign, 18 runs (100 atoms): 47 to 161 s each on 16 vCPUs (AMD EPYC, Intel Xeon)."]}